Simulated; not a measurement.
{"formula": "FeRh14Zn", "space_group": "Amm2", "property": "orbital make-up of the electronic states", "method": {"name": "r²SCAN, with Löwdin's projections of the states", "program": "our DFT code", "known_error": "In our tests on 61 crystals, our DFT code and VASP agreed within 0.05 eV on a centre and 1 point on a share nine times in ten, but another choice of orbitals often changes a share by 10 to 60% of itself, and typically moves a centre by 0.1 eV, or by 0.3 for an early metal's d and 0.7 for a metal's p."}, "notes": ["Our DFT code projects the states on free atoms' orbitals, made orthogonal by Löwdin's method, and our own script averages over energy, so counts and shares are approximate.", "A shell's centre is the mean energy of the middle 80% of its filled states, over all its element's atoms, and its marks are the means around their 10% and 90% points. Its count includes its share of the bonds, so a formally empty shell has one too.", "In our tests against measurement (in arXiv:1505.05245 and arXiv:2007.11150), r²SCAN put the d states of Zn and Cd 1.6 to 3.2 eV too high.", "Energies are from the Fermi level, and states are counted down to −12 eV, or −17 for Zn 3d. A shell may have gaps between its marks, so its centre is a mean and needn't be a level. Weight in a distant band can pull a mark far out, and the centre too.", "Densities of states are of both spins, and are converged to about 5%, except beside narrow peaks and in dips. Those at the Fermi level are averaged over about 0.1 eV, so beside a steep edge they take in its tail.", "The rest of the states lies in shells that aren't named, such as most elements' outer s, or in no orbital, as between the atoms. Most metals' empty p shells aren't projected on, so their neighbours' counts and shares take in part of that weight.", "The remaining notes are on the crystal's structure and ground state.", "r²SCAN puts the magnetic metals Cr, Fe and Co too low in energy beside many of their compounds, so one that has been made can seem unstable, most of all where that element is among its competing phases.", "r²SCAN can give a metal moments that are too large, or that the real one lacks, and can choose the wrong order."], "values": {"filled_shells": {"Fe 3d": {"electrons_per_atom": 6.4, "centre_eV": -3.72, "lower_mark_eV": -5.5, "upper_mark_eV": -1.1}, "Rh 4d": {"electrons_per_atom": 8.2, "centre_eV": -3.04, "lower_mark_eV": -5.4, "upper_mark_eV": -0.7}, "Zn 3d": {"electrons_per_atom": 10.0, "centre_eV": -7.21, "lower_mark_eV": -7.3, "upper_mark_eV": -6.2}}, "states_at_the_fermi_level_per_eV_per_atom": 1.18, "mean_states_per_eV_per_atom_in_ranges_from_the_fermi_level": {"−1.5 to 0 eV": 1.2, "−0.3 to 0 eV": 1.17, "0 to 0.3 eV": 1.29, "0 to 1.5 eV": 1.01}, "shares_at_the_fermi_level_percent": {"Rh 4d": 92, "Fe 3d": 3, "the rest": 5}, "states_at_the_fermi_level_per_eV_per_atom_of_its_element": {"Fe 3d": 0.54, "Rh 4d": 1.23, "Zn 3d": 0.026}}, "structure": {"cell": {"a": 8.742, "b": 5.389, "c": 9.272}, "sites": [["Fe", "2a", 0, 0, 0], ["Rh", "2b", 0.5, 0, 0.1651], ["Rh", "2b", 0.5, 0, 0.6646], ["Rh", "4c", 0.2467, 0, 0.8328], ["Rh", "4c", 0.2484, 0, 0.3317], ["Rh", "4d", 0, 0.2489, 0.7493], ["Rh", "4e", 0.5, 0.2495, 0.9153], ["Rh", "8f", 0.2471, 0.2487, 0.0817], ["Zn", "2a", 0, 0, 0.4993]], "relaxed_in": "r²SCAN", "starting_structure": "a calculated one from the Alexandria database"}, "ground_state": {"method": "r²SCAN", "program": "our DFT code", "energy_above_hull_meV_per_atom": 58, "magnetic_order": "antiferromagnetic"}, "notes_on_the_results": {"notes": ["Within 1.5 eV of the Fermi level the density of states, per eV and atom and averaged over about 0.1 eV, is highest (1.38) at +0.60 eV. Within 1.5 eV of the Fermi level it is lowest (0.33) at the upper end of that range."]}, "run_times": {"this_property": ["Our DFT code, r²SCAN single point with density of states (32 atoms, 112 k-points, 672-point k-mesh for the density of states, spin-polarised): 18 min on 16 vCPUs (Intel Xeon)."]}}